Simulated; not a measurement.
{"formula": "Re", "space_group": "P6_3/mmc", "property": "the elastic constants, and the bulk, shear and Young's moduli", "method": {"name": "small strains, starting from the crystal as relaxed in revTPSS", "program": "VASP 6.6.1", "run_in": "revTPSS", "as_run": ["VASP strained the relaxed crystal, in revTPSS."], "in_general": "The cell is strained slightly along each independent direction, its atoms are relaxed, and the elastic constants are read from the stresses, in the ground state's own method and magnetic order. The moduli are Hill's means for a dense polycrystal at 0 K. They say how a perfect crystal gives at first, and nothing of when it yields or breaks. Our DFT code, VASP or ABINIT gives the forces and stresses, and our own scripts fit the constants to them. Outside our DFT code they also relax the atoms, and they correct VASP's stress for its cutoff."}, "notes": ["VASP strained the relaxed crystal, in revTPSS."], "values": {"bulk_modulus_in_GPa": 401, "shear_modulus_in_GPa": 196, "Young's_modulus_in_GPa": 506}, "structure": {"cell": {"a": 2.747, "c": 4.438}, "sites": [["Re", "2c", "1/3", "2/3", 0.25]], "relaxed_in": "revTPSS", "starting_structure": "a measured one from the Crystallography Open Database"}, "notes_on_the_results": {"notes": ["Elastic constants in GPa (atoms relaxed under strains of about 2%, x along a and y in the plane of a and b): C₁₁ = 674, C₁₂ = 297, C₁₃ = 232, C₃₃ = 741, C₄₄ = 179.", "A polycrystal, by Hill's mean: bulk modulus 401 GPa, shear modulus 196 GPa, Young's modulus 506 GPa, Poisson's ratio 0.29."]}, "run_times": {"this_calculation": ["The learned potential PET-OMat, finite-difference Hessian to precondition DFT's relaxation, 4 runs (2 atoms): 1 to 10 s each on 4 vCPUs (AMD EPYC), summing to 21 s.", "VASP, revTPSS relaxation in a fixed cell for the elastic constants, 2 runs (2 atoms, 17,100 k-points, 1 step): 70 to 92 s each on 16 vCPUs (AMD EPYC).", "VASP, revTPSS relaxation in a fixed cell for the elastic constants, 2 runs (2 atoms, 17,100 k-points): 8.9 min (3 steps) and 11 min (4 steps) on 32 vCPUs (AMD EPYC).", "Together these used 11 vCPU-hours."]}}